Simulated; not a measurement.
{"formula": "CsRbAs2S4", "space_group": "C2", "property": "band gap", "method": {"name": "HSE06, without phonons or spin–orbit coupling, but for the values that name the coupling", "program": "dft", "known_error": "In our tests on 150 semiconductors to which it gave 1 to 4 eV, HSE06 missed the measured gap by 0.3 eV on average, and was up to about 1 eV too narrow in ionic ones."}, "notes": ["HSE06's band edges were sought on its k-mesh, at points where the ground state's bands lie at or near their edges, and where its own levels pointed to a narrower gap. So a place that symmetry doesn't fix is usually taken from those bands, and is only rough.", "Coordinates of k are in the reciprocal axes of the conventional cell."], "structure": {"cell": {"a": 8.469, "b": 10.552, "c": 6.478, "beta": 116.68}, "sites": [["Cs", "2a", 0, 0, 0], ["Rb", "2b", 0, 0.3247, 0.5], ["As", "2a", 0, 0.5998, 0], ["As", "2b", 0, 0.728, 0.5], ["S", "4c", 0.1925, 0.6015, 0.449], ["S", "4c", 0.1941, 0.7255, 0.9508]], "relaxed_in": "r²SCAN+rVV10", "starting_structure": "a calculated one from the Open Quantum Materials Database"}, "values": {"band_gap_eV": 2.73, "gap_type": "indirect", "valence_top_at": "near k = (0.15, 1, −0.1)", "conduction_bottom_at": "near k = (0.07, 1, −0.29)", "least_direct_gap_eV": 2.77, "least_direct_gap_at": "near k = (0.08, 1, −0.2)", "band_gap_with_spin_orbit_eV": 2.72}, "ground_state": {"method": "r²SCAN+rVV10", "program": "dft", "energy_above_hull_meV_per_atom": 60, "band_gap_eV": 2.07, "magnetic_order": "none"}, "notes_on_the_results": {"notes": ["At their nearest, the two edges' k-points lie 0.23 Å⁻¹ apart.", "The gap with spin–orbit coupling is HSE06's, less the 0.01 eV that the coupling takes from the gap in r²SCAN on this structure."]}, "run_times": {"this_property": ["HSE06 single point with band energies (8 atoms, 36 k-points, bands at 9 k-points): 17 s on 16 vCPUs (AMD EPYC).", "r²SCAN single point, 2 runs (8 atoms): 6 s (36 k-points) and 12 s (150 k-points) on 4 vCPUs (AMD EPYC).", "r²SCAN single point with band energies (8 atoms, 36 k-points, bands at 108 k-points): 11 s on 16 vCPUs (Intel Xeon).", "r²SCAN single point with band energies, 3 runs (8 atoms, 36 k-points): from 6 s (bands at 10 k-points) to 14 s (bands at 69 k-points) on 4 vCPUs, summing to 29 s.", "r²SCAN+SOC single point with band energies (8 atoms, 36 k-points, with a search for the band edges over many further k-points): 32 s on 16 vCPUs (Intel Xeon).", "Together these used 19 vCPU-minutes.", "Of these, the runs added for a study of the band edges with spin–orbit coupling (methods run: r²SCAN, r²SCAN+SOC) used 15 vCPU-minutes.", "A calculation may also rest on runs that weren't added for it."]}}